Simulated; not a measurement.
{"formula": "TiV2Pt", "space_group": "P4_2/mmc", "property": "a calculation that gave no result", "of": {"calculation": "magnetocrystalline anisotropy", "settings": {"functional": "r2SCAN", "self-consistent": false}}, "method": {"name": "magnetocrystalline anisotropy, for the crystal as relaxed in r²SCAN", "program": "dft"}, "caution": "The crystal's structure or ground state is in some doubt; see the notes after the results.", "structure": {"cell": {"a": 4.852, "c": 4.888}, "sites": [["Ti", "2e", 0, 0, 0.25], ["V", "4k", 0.2508, 0.5, 0.5], ["Pt", "2c", 0, 0.5, 0]], "relaxed_in": "r²SCAN", "starting_structure": "a calculated one from the Open Quantum Materials Database"}, "ground_state": {"method": "r²SCAN", "program": "dft", "energy_above_hull_meV_per_atom": 16, "magnetic_order": "antiferromagnetic"}, "notes_on_the_results": {"notes": ["The anisotropy is not settled, since the spins' response to spin–orbit coupling comes out unstable. An unstable response may be the method's fault, or the calculated collinear order may be no minimum.", "The remaining notes are on the crystal's structure and ground state.", "Another structure of this formula, one from OQMD in space group Ama2, lies 8 meV per atom below the crystal.", "DFT often gives a metal weak moments that the real one lacks, so this one's may not be real."]}, "run_times": {"this_calculation": ["r²SCAN single point with force-theorem magnetic anisotropy, stopped by an error, 3 runs (8 atoms, 384 k-points, spin-polarised): 71 s to 2.3 min each on 16 vCPUs, summing to 5.8 min."]}}